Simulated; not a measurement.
{"formula": "Ca3Ga3SbSi2O14", "space_group": "P321", "property": "Raman spectrum", "method": {"name": "harmonic modes at Γ, from force constants, Born charges and Raman tensors by perturbation theory in r²SCAN, with Placzek's formula for a powder's areas at 532 nm and 300 K, off resonance", "program": "The DFT code, with our own scripts for the modes, their symmetries and their areas", "known_error": "In our tests on 40 insulators, half of 110 measured Raman lines were met within 1.4%, and nine in ten within 7%; the line of largest area was the one that is measured strongest in 8 of 10 crystals (whose spectra we took from memory), and no efficiency was set against a measured one."}, "notes": ["Strongest means of largest area. Widths aren't calculated, and a narrow line may stand taller.", "Only a few kinds of bond are examined in naming a mode's motion, so it may also stretch others.", "The values leave out spin–orbit coupling.", "The remaining notes are on the crystal's structure and ground state.", "The gap in r²SCAN is typically 20 to 30% too narrow, by our tests."], "caution": "Some of these results are doubtful; see the notes after them.", "structure": {"cell": {"a": 8.099, "c": 4.994}, "sites": [["Ca", "3e", 0.4265, 0, 0], ["Ga", "3f", 0.7467, 0, 0.5], ["Sb", "1a", 0, 0, 0], ["Si", "2d", "1/3", "2/3", 0.4512], ["O", "2d", "1/3", "2/3", 0.7712], ["O", "6g", 0.0857, 0.2256, 0.7661], ["O", "6g", 0.156, 0.68, 0.3128]], "relaxed_in": "r²SCAN", "starting_structure": "a calculated one from the Materials Cloud three-dimensional crystals database, as copied in the data set Massive Atomic Diversity"}, "values": {"lines_allowed_by_symmetry": 32, "strongest_line_cm-1": 580, "strongest_line_percent_of_area": 33, "strongest_line_efficiency_1e-9_per_cm_per_sr": 58, "total_efficiency_1e-9_per_cm_per_sr": 180, "lines": [{"frequency_cm-1": 73, "symmetry": "E", "area_percent_of_strongest": 2, "kinetic_energy_and_motion": "Ca 75%, O 20%"}, {"frequency_cm-1": 113, "symmetry": "E", "area_percent_of_strongest": 5, "kinetic_energy_and_motion": "Ga 56%, O 26%"}, {"frequency_cm-1": 147, "symmetry": "E", "area_percent_of_strongest": 11, "kinetic_energy_and_motion": "O 37%, Ca 33%, Ga 29%"}, {"frequency_cm-1": 160, "symmetry": "E", "area_percent_of_strongest": 3, "kinetic_energy_and_motion": "O 52%, Si 17%"}, {"frequency_cm-1": 162, "symmetry": "A1", "area_percent_of_strongest": "<1", "kinetic_energy_and_motion": "Ca 37%, Ga 36%, O 22%"}, {"frequency_cm-1": 170, "symmetry": "E", "area_percent_of_strongest": 4, "kinetic_energy_and_motion": "O 50%, Sb 23%"}, {"frequency_cm-1": 199, "symmetry": "A1", "area_percent_of_strongest": 3, "kinetic_energy_and_motion": "O 72%, Si 16%"}, {"frequency_cm-1": 212, "symmetry": "E", "area_percent_of_strongest": 3, "kinetic_energy_and_motion": "O 41%, Ca 30%, Ga 24%"}, {"frequency_cm-1": 228, "symmetry": "E", "area_percent_of_strongest": 2, "kinetic_energy_and_motion": "Ca 56%, O 36%"}, {"frequency_cm-1": 237, "symmetry": "E", "area_percent_of_strongest": "<1", "kinetic_energy_and_motion": "Ga 51%, O 24%, Ca 24%"}, {"frequency_cm-1": 239, "symmetry": "A1", "area_percent_of_strongest": 1, "kinetic_energy_and_motion": "Ca 43%, O 38%, Ga 17%"}, {"frequency_cm-1": 263, "symmetry": "A1", "area_percent_of_strongest": 19, "kinetic_energy_and_motion": "O 71%"}, {"frequency_cm-1": 273, "symmetry": "E", "area_percent_of_strongest": 6, "kinetic_energy_and_motion": "O 71%, Ga 25%"}, {"frequency_cm-1": 305, "symmetry": "E", "area_percent_of_strongest": 5, "kinetic_energy_and_motion": "O 66%, Ca 19%"}, {"frequency_cm-1": 317, "symmetry": "E", "area_percent_of_strongest": 9, "kinetic_energy_and_motion": "O 78%"}, {"frequency_cm-1": 334, "symmetry": "E", "area_percent_of_strongest": "<1", "kinetic_energy_and_motion": "O 77%"}, {"frequency_cm-1": 357, "symmetry": "A1", "area_percent_of_strongest": 14, "kinetic_energy_and_motion": "O 66%, Ga 28%"}, {"frequency_cm-1": 453, "symmetry": "E", "area_percent_of_strongest": 2, "kinetic_energy_and_motion": "O 77%, Si 17%; bends SiO₄ groups"}, {"frequency_cm-1": 460, "symmetry": "E", "area_percent_of_strongest": 2, "kinetic_energy_and_motion": "O 87%; bends SiO₄ groups"}, {"frequency_cm-1": 507, "symmetry": "E", "area_percent_of_strongest": 2, "kinetic_energy_and_motion": "O 94%"}, {"frequency_cm-1": 547, "symmetry": "E", "area_percent_of_strongest": 2, "kinetic_energy_and_motion": "O 76%"}, {"frequency_cm-1": 567, "symmetry": "E", "area_percent_of_strongest": 3, "kinetic_energy_and_motion": "O 67%, Si 21%; bends SiO₄ groups"}, {"frequency_cm-1": 580, "symmetry": "A1", "area_percent_of_strongest": 100, "kinetic_energy_and_motion": "O 98%"}, {"frequency_cm-1": 612, "symmetry": "E", "area_percent_of_strongest": 5, "kinetic_energy_and_motion": "O 77%"}, {"frequency_cm-1": 620, "symmetry": "A1", "area_percent_of_strongest": 70, "kinetic_energy_and_motion": "O 81%, Si 15%; bends SiO₄ groups"}, {"frequency_cm-1": 660, "symmetry": "E", "area_percent_of_strongest": "<1", "kinetic_energy_and_motion": "O 91%; stretches Ga–O"}, {"frequency_cm-1": 736, "symmetry": "E", "area_percent_of_strongest": 2, "kinetic_energy_and_motion": "O 92%; stretches Ga–O"}, {"frequency_cm-1": 756, "symmetry": "A1", "area_percent_of_strongest": 9, "kinetic_energy_and_motion": "O 98%; stretches Ga–O"}, {"frequency_cm-1": 878, "symmetry": "E", "area_percent_of_strongest": "<1", "kinetic_energy_and_motion": "O 64%, Si 36%; stretches Si–O antisymmetrically"}, {"frequency_cm-1": 889, "symmetry": "A1", "area_percent_of_strongest": 9, "kinetic_energy_and_motion": "O 97%; stretches Si–O symmetrically"}, {"frequency_cm-1": 932, "symmetry": "E", "area_percent_of_strongest": "<1", "kinetic_energy_and_motion": "O 66%, Si 34%; stretches Si–O antisymmetrically"}, {"frequency_cm-1": 996, "symmetry": "A1", "area_percent_of_strongest": 10, "kinetic_energy_and_motion": "O 57%, Si 42%; stretches Si–O antisymmetrically"}], "optical_modes_by_where_symmetry_allows_them": {"Raman": "10A1", "infrared": "12A2", "Raman and infrared": "22E"}, "mean_electronic_permittivity": 3.14}, "ground_state": {"method": "r²SCAN", "program": "dft", "energy_above_hull_meV_per_atom": 0, "magnetic_order": "none"}, "notes_on_the_results": {"notes": ["The line at 620 cm⁻¹ is 70% as strong as the strongest, so the calculation's error could make them change places.", "In the vibration at 580 cm⁻¹, with the largest move of an atom taken as 0.1 Å, the first-order changes of length include −0.01 to +0.05 Å for Ga–O (1.83 to 1.86 Å long, and changing most at 1.83), +0.05 Å for Sb–O (1.98 Å long) and −0.10 to +0.01 Å for Ca–O (2.37 to 2.67 Å long, and changing most at 2.37).", "For the three strongest lines, the sites with at least 15% of the kinetic energy are: O2 (98%) in the A1 line at 580 cm⁻¹; O3 (67%) and Si (15%) in the A1 line at 620 cm⁻¹; O3 (46%) and O2 (16%) in the A1 line at 263 cm⁻¹. An element's sites are numbered in the structure's order.", "The polar mode at 35 cm⁻¹ is so soft that a small error in the forces would move it far.", "Polar modes are given at their transverse frequencies, with only the Raman area that is scattered within about 15 cm⁻¹ of those. Their longitudinal and oblique waves scatter at other frequencies, up to 1037 cm⁻¹, and are left out of the lines, the total and the shares.", "A separate calculation of its harmonic spectrum, by frozen waves, found no imaginary mode at its own wavevectors."]}, "run_times": {"this_property": ["r²SCAN DFPT Γ-point phonons, permittivity and Born charges with their ground state (23 atoms, 36 k-points, further k-points of its own for the field's response): 59 s on 16 vCPUs (AMD EPYC).", "r²SCAN DFPT Raman tensors and χ⁽²⁾ with their ground state (23 atoms, 16 k-points, 45-point k-mesh for the density and further k-points of its own for the field's response): 90 s on 16 vCPUs (AMD EPYC).", "Together these used 40 vCPU-minutes."]}}